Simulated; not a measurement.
{"formula": "ZnNbO3F", "space_group": "C2/m", "property": "Bader charges", "method": {"name": "r²SCAN, with Bader's analysis of the density", "program": "our DFT code", "known_error": "In our tests on over 100 crystals, our DFT code's and VASP's mean charges of an element differed by 0.01 e in the median, and by about 0.3 e at most, in perchlorates, where our DFT code's match a calculation with all the electrons."}, "notes": ["Sites are numbered by element in the order of the structure's list, and are given only where an element's atoms differ by 0.05 e or more.", "A Bader charge is not an oxidation state: in a salt it's usually smaller, and in an alloy it also counts how the atoms share the space.", "Our own script averages the atoms' charges, and gives any maximum of the density on a bond between two like atoms of a non-metal or metalloid to those atoms.", "The remaining notes are on the crystal's structure and ground state.", "In a wide-gap oxide of Ti, V, Nb, Ta, Mo or W, the gap in r²SCAN is typically 0 to 15% below the measured edge of absorption, by our tests."], "values": {"mean_charges_e": {"Zn": 1.46, "Nb": 2.84, "O": -1.17, "F": -0.78}, "charges_of_unlike_sites_e": {"O1": -1.17, "O2": -1.07, "O3": -1.27}, "mean_basin_volumes_Å3": {"Zn": 9.7, "Nb": 9.7, "O": 15.5, "F": 13.0}}, "structure": {"cell": {"a": 13.351, "b": 3.801, "c": 6.634, "beta": 107.28}, "sites": [["Zn", "4i", 0.0891, 0, 0.203], ["Nb", "4i", 0.1824, 0, 0.7856], ["O", "4i", 0.0661, 0, 0.8831], ["O", "4i", 0.1286, 0, 0.5078], ["O", "4i", 0.2748, 0, 0.1481], ["F", "4i", 0.3467, 0, 0.7843]], "relaxed_in": "r²SCAN", "starting_structure": "a calculated one from the Open Quantum Materials Database"}, "ground_state": {"method": "r²SCAN", "program": "our DFT code", "energy_above_hull_meV_per_atom": 21, "magnetic_order": "none"}, "notes_on_the_results": {"notes": ["The remaining notes are on the crystal's structure and ground state.", "The crystal's relaxation began in space group P-1 with 12 atoms in the primitive cell, and ended within 0.03 Å of the higher symmetry of space group C2/m."]}, "run_times": {"this_property": ["Our DFT code, r²SCAN single point with Bader charges (12 atoms, 240 k-points): 11 s on 16 vCPUs (AMD EPYC)."]}}